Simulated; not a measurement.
{"formula": "TlI", "space_group": "Pm-3m", "property": "the optical frequencies, with the atoms that move in each", "method": {"name": "lattice dynamics at Γ, starting from the crystal as relaxed in revPBE", "program": "our DFT code", "run_in": "revPBE", "as_run": ["Our DFT code calculated the vibrations at Γ by perturbation theory in revPBE, for the relaxed crystal."], "by_quantity": ["highest phonon at Γ without LO–TO splitting: revPBE; negative for an imaginary frequency, so the structure is unstable in this method"], "in_general": "The harmonic frequencies at the zone centre of the primitive cell are calculated in the ground state's own method and magnetic order, for a metal or an insulator. They leave out the longitudinal shift, anharmonicity and the rest of the zone, so they can't show that a crystal is stable. Against 15 or more crystals' measurements, r²SCAN's and HSE06's highest frequency was typically 2 or 3% off, more if soft. Our DFT code gives the force constants, or VASP the forces on displaced atoms, from which our own scripts take them. The scripts impose the crystal's symmetry and the acoustic sum rule, and find the modes.", "caveats": ["An imaginary frequency means that in revPBE the crystal would distort along that vibration."]}, "notes": ["Our DFT code calculated the vibrations at Γ by perturbation theory in revPBE, for the relaxed crystal."], "caution": "Some of these results are doubtful; see the notes after them.", "values": {"lowest_optical_vibration_at_Γ_in_cm⁻¹": -21, "highest_vibration_at_Γ_without_the_longitudinal_shift_in_cm⁻¹": -21}, "structure": {"cell": {"a": 4.398}, "sites": [["Tl", "1a", 0, 0, 0], ["I", "1b", 0.5, 0.5, 0.5]], "relaxed_in": "revPBE", "starting_structure": "a calculated one from the Materials Project"}, "notes_on_the_results": {"notes": ["Optical vibrations at Γ in cm⁻¹: 21i (×3). Its kinetic energy is 62% I and 38% Tl. In a polar crystal these are the transverse frequencies.", "An imaginary frequency means that in revPBE the crystal would distort along that vibration. Moving the atoms along the vibration at 21i cm⁻¹ would lower the space group to P4mm, R3m or Amm2, or further, depending on how its components are combined.", "With an imaginary vibration, no element's frequency in step with its copies is given, nor the root mean square of all."]}, "run_times": {"this_calculation": ["Our DFT code, revPBE DFPT Γ-point phonons with their ground state (2 atoms, 256 k-points): 7 s on 4 vCPUs (Intel Xeon)."]}}